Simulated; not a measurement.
{"formula": "CoTa2O6", "space_group": "P4_2/mnm", "property": "phonon spectrum", "method": {"name": "harmonic phonons by finite displacements in r²SCAN+U", "program": "The DFT code for the forces and phonopy 4.13 for the interpolation, with our own scripts for the force constants and sums", "known_error": "In our tests of r²SCAN on magnetic insulators, mostly with a U, the highest optical frequency at Γ, without any longitudinal shift, was typically 1% from the measured one and at worst 35% (17 crystals), and the entropy, which lacks the spins' part, up to 22% too low (4)."}, "notes": ["The force constants are from frozen waves at 10 distinct wavevectors, on a superlattice that is at least 13 Å across.", "Its magnetic state has less symmetry than its space group, as has any distortion that comes with it, which can split modes, and where it makes two kinds of one named point, the softer is listed.", "The LO–TO splitting is from Born charges and ε∞ found by perturbation theory with PBEsol+U, on the crystal as relaxed in PBEsol+U, with a U of 3.32 eV on Co, so the longitudinal modes and the highest frequency are less sure than the rest.", "The sums over the modes are given whether or not the crystal survives to each temperature, and leave out anharmonicity, thermal expansion and the spins' part.", "An instability between the calculated wavevectors could be missed, as could a weak one to a uniform strain.", "The Debye temperature is that of a Debye spectrum with the same mean frequency, and can lie far from the usual one, which rests on the sound waves.", "The dispersion's lines are in the reciprocal axes of the conventional cell, and run from Γ up to the wave that doubles the primitive cell. A point with * is interpolated, which is least sure for the lowest branches, and can make a real mode imaginary. At ζ = 0 the longitudinal modes have their shift for that direction. The moments make some equivalent directions unlike. Each line is only one of those, and its indices don't say which.", "The values leave out spin–orbit coupling.", "The remaining notes are on the crystal's structure and ground state.", "In our tests on oxides, the gap in r²SCAN with a U missed measured ones by 0.5 eV on average, and was about as often too wide as too narrow.", "r²SCAN+U can choose the wrong magnetic order, or give one to a crystal that really has none."], "values": {"has_imaginary_modes": false, "highest_frequency_cm-1": 888, "optical_frequencies_at_gamma_cm-1": [32, 32, 124, 128, 128, 132, 178, 178, 191, 191, 200, 209, 216, 219, 219, 230, 230, 238, 239, 239, 241, 243, 285, 304, 304, 314, 396, 396, 403, 419, 426, 429, 429, 445, 445, 466, 499, 499, 523, 544, 570, 570, 574, 574, 627, 641, 676, 677, 693, 865, 888], "frequencies_at_zone_boundary_cm-1": {"M": [28, 28, 60, 60, 91, 91, 115, 115, 140, 140, 196, 196, 199, 199, 229, 229, 232, 232, 244, 244, 269, 269, 294, 294, 307, 307, 322, 322, 327, 327, 362, 362, 388, 388, 439, 439, 447, 447, 457, 457, 505, 505, 516, 516, 570, 570, 573, 573, 672, 672, 820, 820, 838, 838], "Z": [32, 32, 52, 52, 107, 107, 114, 114, 153, 153, 165, 165, 184, 184, 202, 202, 227, 227, 230, 230, 233, 233, 264, 264, 276, 276, 304, 304, 396, 396, 417, 417, 428, 428, 443, 443, 455, 455, 493, 493, 521, 521, 558, 558, 585, 585, 634, 634, 676, 676, 696, 696, 882, 882], "A": [34, 34, 65, 65, 108, 108, 123, 123, 149, 149, 187, 187, 191, 191, 197, 197, 233, 233, 246, 246, 265, 265, 303, 303, 304, 304, 324, 324, 339, 339, 388, 388, 407, 407, 415, 415, 421, 421, 487, 487, 501, 501, 504, 504, 555, 555, 587, 587, 672, 672, 826, 826, 832, 832], "X": [52, 52, 109, 109, 120, 120, 126, 126, 130, 130, 158, 158, 185, 185, 228, 228, 230, 230, 256, 256, 257, 257, 264, 264, 297, 297, 313, 313, 366, 366, 377, 377, 406, 406, 408, 408, 458, 458, 465, 465, 524, 524, 565, 565, 602, 602, 623, 623, 652, 652, 809, 809, 843, 843], "R": [60, 60, 99, 99, 116, 116, 126, 126, 145, 145, 175, 175, 185, 185, 219, 219, 227, 227, 227, 227, 245, 245, 273, 273, 285, 285, 328, 328, 367, 367, 382, 382, 405, 405, 415, 415, 448, 448, 495, 495, 505, 505, 567, 567, 594, 594, 626, 626, 652, 652, 818, 818, 832, 832]}, "dispersion_cm-1": {"(ζ, 0, 0)": {"ζ = 0": [0, 0, 0, 32, 32, 124, 128, 128, 132, 178, 178, 191, 192, 200, 209, 216, 219, 230, 230, 238, 239, 239, 241, 243, 285, 304, 304, 314, 345, 396, 396, 403, 419, 426, 429, 434, 445, 445, 466, 499, 523, 539, 544, 570, 574, 574, 627, 641, 676, 677, 693, 779, 865, 888], "ζ = 1/4*": [47, 48, 62, 80, 95, 117, 119, 125, 153, 155, 159, 169, 171, 211, 213, 225, 231, 234, 235, 240, 250, 253, 260, 271, 284, 298, 302, 304, 358, 374, 383, 407, 407, 418, 421, 424, 454, 455, 456, 476, 534, 536, 546, 555, 582, 592, 622, 637, 663, 665, 743, 800, 852, 876], "ζ = 1/2": [52, 52, 109, 109, 120, 120, 126, 126, 130, 130, 158, 158, 185, 185, 228, 228, 230, 230, 256, 256, 257, 257, 264, 264, 297, 297, 313, 313, 366, 366, 377, 377, 406, 406, 408, 408, 458, 458, 465, 465, 524, 524, 565, 565, 602, 602, 623, 623, 652, 652, 809, 809, 843, 843]}, "(ζ, ζ, 0)": {"ζ = 0": [0, 0, 0, 32, 32, 124, 128, 128, 132, 178, 178, 191, 192, 200, 209, 216, 219, 230, 230, 238, 239, 239, 241, 243, 285, 304, 304, 314, 345, 396, 396, 403, 419, 426, 429, 434, 445, 445, 466, 499, 523, 539, 544, 570, 574, 574, 627, 641, 676, 677, 693, 779, 865, 888], "ζ = 1/4": [30, 48, 51, 74, 117, 120, 124, 127, 128, 157, 165, 174, 185, 195, 218, 225, 235, 238, 244, 248, 255, 264, 267, 278, 281, 291, 304, 319, 345, 359, 377, 395, 403, 407, 417, 433, 444, 450, 463, 498, 508, 517, 533, 569, 574, 583, 610, 615, 652, 674, 775, 822, 842, 862], "ζ = 1/2": [28, 28, 60, 60, 91, 91, 115, 115, 140, 140, 196, 196, 199, 199, 229, 229, 232, 232, 244, 244, 269, 269, 294, 294, 307, 307, 322, 322, 327, 327, 362, 362, 388, 388, 439, 439, 447, 447, 457, 457, 505, 505, 516, 516, 570, 570, 573, 573, 672, 672, 820, 820, 838, 838]}, "(0, 0, ζ)": {"ζ = 0": [0, 0, 0, 32, 32, 124, 128, 128, 132, 178, 178, 191, 191, 200, 209, 216, 219, 219, 230, 230, 238, 239, 239, 243, 243, 304, 304, 314, 396, 396, 403, 419, 426, 429, 429, 445, 445, 466, 499, 499, 517, 523, 570, 570, 574, 574, 627, 641, 676, 676, 677, 693, 873, 888], "ζ = 1/4*": [25, 25, 39, 39, 62, 119, 119, 130, 137, 168, 168, 177, 188, 202, 202, 212, 219, 219, 231, 231, 237, 237, 243, 255, 259, 303, 304, 304, 396, 396, 408, 424, 426, 429, 429, 450, 450, 459, 496, 496, 519, 522, 562, 562, 582, 582, 629, 639, 676, 676, 685, 697, 876, 887], "ζ = 1/2": [32, 32, 52, 52, 107, 107, 114, 114, 153, 153, 165, 165, 184, 184, 202, 202, 227, 227, 230, 230, 233, 233, 264, 264, 276, 276, 304, 304, 396, 396, 417, 417, 428, 428, 443, 443, 455, 455, 493, 493, 521, 521, 558, 558, 585, 585, 634, 634, 676, 676, 696, 696, 882, 882]}}, "density_of_states": {"bin_width_cm-1": 50, "percent_of_modes": [2, 5, 10, 8, 11, 11, 4, 6, 10, 6, 5, 6, 3, 4, 0, 1, 4, 2]}, "mean_frequency_cm-1": 361, "mean_frequency_by_element_cm-1": {"Co": 197, "Ta": 166, "O": 454}, "debye_temperature_of_the_mean_frequency_K": 693, "widest_gap_cm-1": 7, "branch_groups": [{"branches": 48, "range_cm-1": [0, 641], "kinetic_energy_percent": {"O": 63, "Ta": 25, "Co": 12}}, {"branches": 6, "range_cm-1": [648, 888], "kinetic_energy_percent": {"O": 98}}], "zero_point_energy_meV_per_atom": 67.2, "vibrational_free_energy_meV_per_atom": {"50 K": 67, "100 K": 65, "200 K": 56, "298 K": 39, "600 K": -49, "1000 K": -220}, "vibrational_entropy_J_per_K_mol_atoms": {"50 K": 1.6, "100 K": 5.2, "200 K": 13.0, "298 K": 19.9, "600 K": 34.8, "1000 K": 46.9}, "isochoric_heat_capacity_J_per_K_mol_atoms": {"50 K": 3.0, "100 K": 7.8, "200 K": 15.1, "298 K": 19.0, "600 K": 23.0, "1000 K": 24.2}, "isochoric_specific_heat_at_298_K_J_per_g_K": 0.33, "mean_on_site_force_constant_N_per_m": {"Co": 151, "Ta": 446, "O": 228}, "rms_displacement_along_one_axis_at_298_K_Å": {"Co": 0.071, "Ta": 0.075, "O": 0.076}, "rms_displacement_along_one_axis_at_0_K_Å": {"Co": 0.041, "Ta": 0.03, "O": 0.054}, "rms_displacement_by_axis_at_298_K_Å": {"Co": {"c": 0.062, "perpendicular to c": 0.076}, "Ta": {"c": 0.064, "perpendicular to c": 0.079}, "O": {"c": 0.07, "perpendicular to c": 0.078}}}, "structure": {"cell": {"a": 4.749, "c": 9.162}, "sites": [["Co", "2a", 0, 0, 0], ["Ta", "4e", 0, 0, 0.331], ["O", "4f", 0.3114, 0.3114, 0], ["O", "8j", 0.2954, 0.2954, 0.3231]], "relaxed_in": "r²SCAN+U (U = 2.3 eV on Co)", "starting_structure": "a measured one from the Crystallography Open Database"}, "ground_state": {"method": "r²SCAN+U", "program": "dft", "energy_above_hull_meV_per_atom": 0, "magnetic_order": "antiferromagnetic"}, "notes_on_the_results": {"notes": ["The optical frequencies at Γ are without the shift of the longitudinal modes, which takes none above the highest.", "The zone's boundary is listed only where a wave doubles the cell. The softest mode there has 99% of its kinetic energy on Ta, and moves the atoms mostly perpendicular to c. Ta moves furthest.", "The forces are those of its calculated antiferromagnetic order at 0 K."]}, "run_times": {"this_property": ["r²SCAN+U single point, 132 runs (spin-polarised): from 22 s (36 atoms, 32 k-points) to 2.5 min (72 atoms, 16 k-points) on 16 vCPUs, summing to 2.5 h.", "r²SCAN+U single point, 57 runs (144 atoms, spin-polarised): from 98 s to 2.9 min (both of those: 2×2×2 k-mesh) on 16 vCPUs (AMD EPYC), summing to 2.2 h.", "PBEsol+U single point, 2 runs (36 atoms, 24 k-points, spin-polarised): 26 to 38 s each on 4 vCPUs (AMD EPYC).", "PBEsol+U single point (36 atoms, 90 k-points, spin-polarised): 42 s on 16 vCPUs (Intel Xeon).", "PBEsol+U search for the lowest filling of the orbitals (36 atoms, 12 k-points, spin-polarised, light settings): 2.7 min on 4 vCPUs (AMD EPYC).", "PBEsol+U relaxation (36 atoms, 24 k-points, spin-polarised, 6 steps): 20 s on 16 vCPUs (AMD EPYC).", "PBEsol+U single point with band energies, 3 runs (36 atoms, 90 k-points, spin-polarised): from 30 s (bands at 14 k-points) to 60 s (bands at 55 k-points) on 16 vCPUs, summing to 2.5 min.", "PBEsol+U DFPT permittivity and Born charges with their ground state (36 atoms, 32 k-points, 32-point k-mesh for the field's response in a reduced basis, spin-polarised): 8.7 min on 16 vCPUs (AMD EPYC).", "phonopy, phonon spectrum and thermal properties from given force constants (18 atoms): 4 s on 4 vCPUs (AMD EPYC).", "phonopy, phonon density of states from given force constants (18 atoms): 2 s on 4 vCPUs (AMD EPYC).", "phonopy, phonon dispersion from given force constants (18 atoms): 2 s on 4 vCPUs (AMD EPYC).", "Together these used 78 vCPU-hours."]}}